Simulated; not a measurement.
{"material": "amorphous Si₅₇H₄₃ at 1.873 g/cm³", "nominal_atomic_percent": {"H": 43.0, "Si": 57.0}, "how_its_cells_were_made": "Learned potentials (NEPs) cooled 6 melts of about 144 atoms (starting temperature 2000 to 2300 K) at 4.4 to 300 K/ps, at the stated density. Of several coolings of each, the amorphous one of lowest energy was annealed by the learned potential PET-MAD. The amorphous ones were 6 from NEP89. VASP, in r²SCAN+rVV10 without spin, then relaxed each glass's atoms at 0 K. Springs hindered gas molecules from forming while it was hot. The density is an input. So fast a quench leaves far more dangling bonds than a real film has, and the composition may really crystallise or unmix.", "cells": 6, "density": {"method": "It's an input.", "g_per_cm3": 1.87}, "pressure": {"method": "The static pressure at that density, in r²SCAN+rVV10 by our DFT code.", "known_error": "It was within 1.5 GPa of VASP's in 19 films. It depends on the quench, and isn't a prediction of a deposited film's stress.", "gpa": 2.9}, "thermal_conductivity": {"method": "Calculated by the harmonic theory of Allen and Feldman, in r²SCAN+rVV10 without spin, by our plane-wave PAW DFT code. That relaxed each cell's atoms again at its volume, to 0.003 eV/Å, and found its force constants by perturbation theory, at 500 eV and the k-point (¼, ¼, ¼). They were interpolated to 4×4×4 wavevectors, with the long-ranged forces of the Born charges. Those forces are left out in cells 1, 2, 4, 5 and 6, where the filled and empty levels at that k-point, which may be a defect's, lie within 0.5 eV, and the levels there are smeared by 0.05 eV. A mode's diffusivity sums its couplings to the others by the heat flux, and we gave that sum's delta function a Gaussian's standard deviation of 1.1 meV, which is four spacings of the lower half of the modes. The modes have Bose–Einstein statistics, and the structure is frozen at every temperature. Anharmonicity, the long free paths of sound waves, any electrons' heat and a film's interfaces are left out.", "known_error": "It failed its check, and can read far too low. For 17 films of silicon nitride, silicon and carbon at room temperature, it gave a median 0.7 of the measured value, and 0.4 to 1.0 for eight in ten. It told them apart no better than one constant does. Hydrogenated silicon came out at a third of the measured value, and a bulk diamond-like carbon at under a tenth. Three carbon films read 0.8 to 1.5 at room temperature, and 0.4 to 0.9 at 100 K.", "numerical_tests": "In tests on ten networks' cells, more k-points moved the value at 300 K by 1% or less, and the Born charges' forces by up to 3%. Twice the atoms raised silicon's by 11%. VASP's force constants, with our own sum, agreed within about 1% in one cell.", "at_300_k_w_per_m_k": 0.463, "its_standard_error_over_the_cells": 0.008, "by_cell_at_300_k_w_per_m_k": {"1": 0.452, "2": 0.458, "3": 0.438, "4": 0.473, "5": 0.462, "6": 0.498}, "thermal_diffusivity_at_300_k_mm2_per_s": 0.269, "by_temperature_w_per_m_k": {"100 K": 0.289, "150 K": 0.362, "200 K": 0.409, "250 K": 0.441, "300 K": 0.463, "400 K": 0.49, "500 K": 0.505, "600 K": 0.514}}, "minimum_thermal_conductivity": {"method": "Cahill and Pohl's formula, for comparison, with the speeds of sound from Voigt's averages of VASP's r²SCAN+rVV10 elastic constants. For those a learned potential proposed how the ions follow a strain.", "known_error": "For 17 films, the value at 300 K was a median 0.75 of the measured one, and 0.55 to 1.5 for eight in ten. It told them apart no better than one constant does.", "longitudinal_and_transverse_speeds_km_per_s": [6.06, 3.39], "at_300_k_w_per_m_k": 1.0, "at_high_temperature_w_per_m_k": 1.2}, "thermodynamics": {"method": "Our harmonic sums over the same r²SCAN+rVV10 modes of our DFT code, at constant volume.", "known_error": "They weren't checked against measurements. They leave out anharmonicity, expansion, the glass transition and the configurational entropy.", "heat_capacity_j_per_g_k": {"100 K": 0.342, "150 K": 0.527, "200 K": 0.69, "250 K": 0.82, "300 K": 0.919, "400 K": 1.06, "500 K": 1.14, "600 K": 1.21}, "vibrational_entropy_at_300_k_j_per_k_and_mole_of_atoms": 14.8, "zero_point_energy_mev_per_atom": 124.0}, "vibrations": {"method": "Our sums over the same harmonic r²SCAN+rVV10 modes and Allen–Feldman diffusivities of our DFT code, with the cells pooled. A participation ratio is 1 where all atoms share a mode's energy equally.", "known_error": "They weren't checked against measurements. In four cells of various glasses, VASP's wavenumbers agreed within about 5 cm⁻¹ (root mean square). So small a cell describes the lowest band poorly, and overstates a localised mode's participation ratio.", "columns": ["per cent of the modes", "their mean diffusivity in mm²/s", "per cent of the conductivity at 300 K", "their mean participation ratio at Γ", "per cent of the infrared intensity at Γ, by the Born charges of cell 3"], "by_wavenumber_per_cm": {"0 to 200": [22.7, 0.513, 69.2, 0.33, 1.9], "200 to 400": [15.7, 0.191, 15.5, 0.25, 1.9], "400 to 600": [27.0, 0.106, 11.4, 0.23, 14.0], "600 to 800": [15.4, 0.086, 3.8, 0.09, 30.3], "800 to 1000": [4.6, 0.01, 0.1, 0.03, 10.9], "1000 to 1200": [0.2, 0.0, 0.0, 0.01, 0.4], "1200 to 1400": [0.1, 0.0, 0.0, 0.01, 0.0], "1400 to 1600": [0.1, 0.0, 0.0, 0.01, 0.0], "1600 to 1800": [0.2, 0.018, 0.0, 0.01, 16.3], "1800 to 2000": [0.2, 0.0, 0.0, 0.01, 1.2], "2000 to 2200": [9.2, 0.006, 0.0, 0.02, 18.6], "2200 to 2400": [4.6, 0.006, 0.0, 0.02, 4.3]}}, "run_times": ["r²SCAN+rVV10 relaxation, perturbation theory and Allen–Feldman sums in our DFT code, 5 runs (144 to 145 atoms): 2,036 to 2,599 s each on 16 vCPUs (AMD EPYC).", "r²SCAN+rVV10 relaxation, perturbation theory with a field and Allen–Feldman sums in our DFT code (144 atoms): 2,252 s on 16 vCPUs (AMD EPYC)."]}